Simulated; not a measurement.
{"formula": "NaIO4", "space_group": "I4_1/a", "property": "electronic permittivity and Born charges", "method": {"name": "HSE06 perturbation theory, with the ions held, on the structure from r²SCAN", "program": "dft", "known_error": "In our tests of HSE06 on 19 crystals without moments, the electronic permittivity was typically 2% from the measured one, and at worst 35% too low."}, "notes": ["The indices and the reflectance, at normal incidence, hold well below the gap and above the vibrations, and the polarisability is by Clausius and Mossotti's relation. A single permittivity is a mean over directions, and the single index and the reflectance follow from the mean electronic permittivity. The principal indices are listed lowest first, and the birefringence is their spread.", "Tensors have x along a and y in the plane of a and b, and a Born tensor is that of the atom at its site's listed position, with a row for each direction of the field.", "The structure's stability wasn't tested in HSE06.", "The values leave out spin–orbit coupling.", "The remaining notes are on the crystal's structure and ground state.", "The gap in r²SCAN is typically 20 to 30% too narrow, by our tests."], "values": {"electronic_permittivity": 2.84, "refractive_index": 1.69, "principal_refractive_indices": [1.672, 1.672, 1.711], "birefringence": 0.038, "reflectance_below_the_gap": 0.065, "electronic_polarisability_Å3_per_formula_unit": 7.6, "electronic_permittivity_tensor": [[2.8, 0, 0], [0, 2.8, 0], [0, 0, 2.93]], "born_charges_e": [{"site": "Na", "mean": 1.3, "tensor": [[1.34, -0.06, 0], [0.06, 1.34, 0], [0, 0, 1.21]]}, {"site": "I", "mean": 3.7, "tensor": [[3.39, 0.17, 0], [-0.17, 3.39, 0], [0, 0, 4.32]]}, {"site": "O", "mean": -1.25, "tensor": [[-1.17, 0.13, -0.28], [0.18, -1.19, 0.13], [-0.23, 0.19, -1.38]]}]}, "measured": ["The measured refractive index is 1.743, for light polarised along c, on a powder (Swanson et al., NBS Circular 539, 1957).", "The measured refractive index is 1.705, for light polarised in the basal plane, on a powder (Swanson et al., NBS Circular 539, 1957).", "An index that is measured with visible or near-infrared light lies above its long-wavelength limit, and the more so the nearer the light is to the gap.", "Measured: refractive index 1.743 (H0_4, tetragonal, at 589 nm, along c)."], "structure": {"origin_choice": 2, "cell": {"a": 5.32, "c": 11.828}, "sites": [["Na", "4a", 0, 0.25, 0.125], ["I", "4b", 0, 0.25, 0.625], ["O", "16f", 0.1519, 0.0138, 0.7066]], "relaxed_in": "r²SCAN", "starting_structure": "a measured one from the Crystallography Open Database"}, "ground_state": {"method": "r²SCAN", "program": "dft", "energy_above_hull_meV_per_atom": 111, "magnetic_order": "none"}, "run_times": {"this_property": ["HSE06 single point (12 atoms, 32 k-points): 10 s on 16 vCPUs (Intel Xeon).", "HSE06 DFPT permittivity and Born charges with their ground state (12 atoms, 32 k-points, further k-points of its own for the field's response): 27 s on 16 vCPUs (AMD EPYC).", "Together these used 9.9 vCPU-minutes."]}}